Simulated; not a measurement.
{"series": "On HfF₄(-111), one Hf atom takes one Cl after another", "what_changes": "their number", "about": "These values are gathered from the members' own records, and the series may have further members that aren't given here. A pair of members is compared in the methods that have both. The methods disagree on it if two put it in opposite orders, each by more than any stated margin, and it's otherwise too close to tell if one is within that margin. Signs are counted likewise. A percentage is null where the mean size is within the margin. Agreement between methods doesn't show that they're right.", "quantities": [{"quantity": "the energy to take up the last ligand from its acid, in eV", "methods_and_checks": ["A model of a step in thermal atomic layer etching. Materials and reagents are varied systematically, so this pair needn't be a known or workable etch. Each value is the energy of its equation's right side less the left, so a large positive one is a very unfavourable step. What isn't in square brackets is a gas. Each gas is the one written molecule, though some would condense or form dimers, as those of Al and Ga do strongly. Plane-wave PAW DFT, with no zero-point terms. Learned potentials proposed the structures, r²SCAN+rVV10 converged them, and any other method is a single point on those. RPBE has no dispersion term, so can put a state that dispersion binds, as it does a large adsorbed molecule, far too high. This sort missed our check against the temperatures at which chlorosilanes and TiCl₄ begin to etch fluoride powders, which tests only an order. Over 17 cases, the energy of an atom's whole removal from one flat face in r²SCAN+rVV10 put 28 of 38 like pairs (74%) in the measured order, where the mark was 75% and chance gives 50%. Those cases rest on seven slabs, and no other ligand or sort of surface was tested. With two or more ligands on the atom, one search alone can miss a far lower form. "], "members": [{"member": "1", "note": "[surface] + HCl → [Hf with 1 Cl] + HF. This slab ends otherwise than ZrF₄'s of the same face, with two terminal F on the site for one, so their difference isn't the element's.", "r²SCAN+rVV10": 0.22, "HSE06-D3(BJ)": 0.13, "rev-vdW-DF2": 0.24, "RPBE": 0.3, "ωB97M-V": 0.21}, {"member": "2", "note": "[Hf with 1 Cl] + HCl → [Hf with 2 Cl] + HF. This slab ends otherwise than ZrF₄'s of the same face, with two terminal F on the site for one, so their difference isn't the element's.", "r²SCAN+rVV10": 0.22, "HSE06-D3(BJ)": 0.11, "rev-vdW-DF2": 0.23, "RPBE": 0.34, "ωB97M-V": 0.21}, {"member": "3", "note": "[Hf with 2 Cl] + HCl → [Hf with 3 Cl] + HF. By a learned potential, the surface with 3 Cl on its Hf atom and 3 F fewer is metastable by about 0.3 eV. This slab ends otherwise than ZrF₄'s of the same face, with two terminal F on the site for one, so their difference isn't the element's.", "r²SCAN+rVV10": 0.53, "HSE06-D3(BJ)": 0.41, "rev-vdW-DF2": 0.51, "RPBE": 0.65, "ωB97M-V": 0.55}, {"member": "4", "note": "[Hf with 3 Cl] + HCl → [Hf with 4 Cl] + HF. With 4 Cl, 1 of the surface's own F has gone to a new site, and that state's energy includes this, on which the methods can differ much. By a learned potential, the surface with 4 Cl on its Hf atom and 4 F fewer is metastable by about 0.7 eV. This slab ends otherwise than ZrF₄'s of the same face, with two terminal F on the site for one, so their difference isn't the element's.", "r²SCAN+rVV10": 0.86, "HSE06-D3(BJ)": 0.74, "rev-vdW-DF2": 0.77, "RPBE": 0.94, "ωB97M-V": 0.76}], "agreement": {"margin": 0.03, "all methods but RPBE": {"on_each_member's_sign": {"agree": 4, "disagree": 0}, "on_each_pair's_order": {"agree": 5, "disagree": 0, "too_close_to_tell": 1}}, "all methods": {"on_each_member's_sign": {"agree": 4, "disagree": 0}, "on_each_pair's_order": {"agree": 5, "disagree": 0, "too_close_to_tell": 1}}, "HSE06-D3(BJ) against r²SCAN+rVV10": {"on_each_member's_sign": {"agree": 4, "disagree": 0}, "on_each_pair's_order": {"agree": 5, "disagree": 0, "too_close_to_tell": 1}, "mean_difference": -0.11, "mean_absolute_difference_as_percent_of_the_mean_size": 24.0, "mean_absolute_difference_in_changes_between_members_as_percent_of_their_mean_size": 4.5}, "rev-vdW-DF2 against r²SCAN+rVV10": {"on_each_member's_sign": {"agree": 4, "disagree": 0}, "on_each_pair's_order": {"agree": 5, "disagree": 0, "too_close_to_tell": 1}, "mean_difference": -0.02, "mean_absolute_difference_as_percent_of_the_mean_size": 7.7, "mean_absolute_difference_in_changes_between_members_as_percent_of_their_mean_size": 16.1}, "ωB97M-V against r²SCAN+rVV10": {"on_each_member's_sign": {"agree": 4, "disagree": 0}, "on_each_pair's_order": {"agree": 5, "disagree": 0, "too_close_to_tell": 1}, "mean_difference": -0.025, "mean_absolute_difference_as_percent_of_the_mean_size": 7.7, "mean_absolute_difference_in_changes_between_members_as_percent_of_their_mean_size": 16.1}, "RPBE against r²SCAN+rVV10": {"on_each_member's_sign": {"agree": 4, "disagree": 0}, "on_each_pair's_order": {"agree": 5, "disagree": 0, "too_close_to_tell": 1}, "mean_difference": 0.1, "mean_absolute_difference_as_percent_of_the_mean_size": 21.9, "mean_absolute_difference_in_changes_between_members_as_percent_of_their_mean_size": 7.2}}}, {"quantity": "the energy for the atom to leave with its ligands, in eV", "methods_and_checks": ["A model of a step in thermal atomic layer etching. Materials and reagents are varied systematically, so this pair needn't be a known or workable etch. Each value is the energy of its equation's right side less the left, so a large positive one is a very unfavourable step. What isn't in square brackets is a gas. Each gas is the one written molecule, though some would condense or form dimers, as those of Al and Ga do strongly. Plane-wave PAW DFT, with no zero-point terms. Learned potentials proposed the structures, r²SCAN+rVV10 converged them, and any other method is a single point on those. RPBE has no dispersion term, so can put a state that dispersion binds, as it does a large adsorbed molecule, far too high. This sort missed our check against the temperatures at which chlorosilanes and TiCl₄ begin to etch fluoride powders, which tests only an order. Over 17 cases, the energy of an atom's whole removal from one flat face in r²SCAN+rVV10 put 28 of 38 like pairs (74%) in the measured order, where the mark was 75% and chance gives 50%. Those cases rest on seven slabs, and no other ligand or sort of surface was tested. With two or more ligands on the atom, one search alone can miss a far lower form. "], "members": [{"member": "1", "note": "[Hf with 1 Cl] → [vacancy] + HfF₃Cl. This slab ends otherwise than ZrF₄'s of the same face, with two terminal F on the site for one, so their difference isn't the element's.", "r²SCAN+rVV10": 2.92, "HSE06-D3(BJ)": 2.78, "rev-vdW-DF2": 2.31, "RPBE": 1.07, "ωB97M-V": 2.92}, {"member": "2", "note": "[Hf with 2 Cl] → [vacancy] + HfF₂Cl₂. This slab ends otherwise than ZrF₄'s of the same face, with two terminal F on the site for one, so their difference isn't the element's.", "r²SCAN+rVV10": 2.89, "HSE06-D3(BJ)": 2.8, "rev-vdW-DF2": 2.3, "RPBE": 0.96, "ωB97M-V": 2.9}, {"member": "3", "note": "[Hf with 3 Cl] → [vacancy] + HfFCl₃. By a learned potential, the surface with 3 Cl on its Hf atom and 3 F fewer is metastable by about 0.3 eV. This slab ends otherwise than ZrF₄'s of the same face, with two terminal F on the site for one, so their difference isn't the element's.", "r²SCAN+rVV10": 2.55, "HSE06-D3(BJ)": 2.51, "rev-vdW-DF2": 2.0, "RPBE": 0.53, "ωB97M-V": 2.54}, {"member": "4", "note": "[Hf with 4 Cl] → [vacancy] + HfCl₄. With 4 Cl, 1 of the surface's own F has gone to a new site, and that state's energy includes this, on which the methods can differ much. By a learned potential, the surface with 4 Cl on its Hf atom and 4 F fewer is metastable by about 0.7 eV. This slab ends otherwise than ZrF₄'s of the same face, with two terminal F on the site for one, so their difference isn't the element's.", "r²SCAN+rVV10": 1.89, "HSE06-D3(BJ)": 1.89, "rev-vdW-DF2": 1.43, "RPBE": -0.17, "ωB97M-V": 1.97}], "agreement": {"margin": 0.03, "all methods but RPBE": {"on_each_member's_sign": {"agree": 4, "disagree": 0}, "on_each_pair's_order": {"agree": 5, "disagree": 0, "too_close_to_tell": 1}}, "all methods": {"on_each_member's_sign": {"agree": 3, "disagree": 1}, "on_each_pair's_order": {"agree": 5, "disagree": 0, "too_close_to_tell": 1}}, "HSE06-D3(BJ) against r²SCAN+rVV10": {"on_each_member's_sign": {"agree": 4, "disagree": 0}, "on_each_pair's_order": {"agree": 5, "disagree": 0, "too_close_to_tell": 1}, "mean_difference": -0.0675, "mean_absolute_difference_as_percent_of_the_mean_size": 2.6, "mean_absolute_difference_in_changes_between_members_as_percent_of_their_mean_size": 13.7}, "rev-vdW-DF2 against r²SCAN+rVV10": {"on_each_member's_sign": {"agree": 4, "disagree": 0}, "on_each_pair's_order": {"agree": 5, "disagree": 0, "too_close_to_tell": 1}, "mean_difference": -0.552, "mean_absolute_difference_as_percent_of_the_mean_size": 21.6, "mean_absolute_difference_in_changes_between_members_as_percent_of_their_mean_size": 14.3}, "ωB97M-V against r²SCAN+rVV10": {"on_each_member's_sign": {"agree": 4, "disagree": 0}, "on_each_pair's_order": {"agree": 5, "disagree": 0, "too_close_to_tell": 1}, "mean_difference": 0.02, "mean_absolute_difference_as_percent_of_the_mean_size": 1.0, "mean_absolute_difference_in_changes_between_members_as_percent_of_their_mean_size": 8.2}, "RPBE against r²SCAN+rVV10": {"on_each_member's_sign": {"agree": 3, "disagree": 1}, "on_each_pair's_order": {"agree": 5, "disagree": 0, "too_close_to_tell": 1}, "mean_difference": -1.96, "mean_absolute_difference_as_percent_of_the_mean_size": 76.7, "mean_absolute_difference_in_changes_between_members_as_percent_of_their_mean_size": 21.0}}}, {"quantity": "the energy of the whole removal from this site, in eV", "methods_and_checks": ["A model of a step in thermal atomic layer etching. Materials and reagents are varied systematically, so this pair needn't be a known or workable etch. Each value is the energy of its equation's right side less the left, so a large positive one is a very unfavourable step. What isn't in square brackets is a gas. Each gas is the one written molecule, though some would condense or form dimers, as those of Al and Ga do strongly. Plane-wave PAW DFT, with no zero-point terms. Learned potentials proposed the structures, r²SCAN+rVV10 converged them, and any other method is a single point on those. RPBE has no dispersion term, so can put a state that dispersion binds, as it does a large adsorbed molecule, far too high. This sort missed our check against the temperatures at which chlorosilanes and TiCl₄ begin to etch fluoride powders, which tests only an order. Over 17 cases, the energy of an atom's whole removal from one flat face in r²SCAN+rVV10 put 28 of 38 like pairs (74%) in the measured order, where the mark was 75% and chance gives 50%. Those cases rest on seven slabs, and no other ligand or sort of surface was tested. With two or more ligands on the atom, one search alone can miss a far lower form. "], "members": [{"member": "1", "note": "[surface] + HCl → [vacancy] + HfF₃Cl + HF. This slab ends otherwise than ZrF₄'s of the same face, with two terminal F on the site for one, so their difference isn't the element's.", "r²SCAN+rVV10": 3.14, "HSE06-D3(BJ)": 2.92, "rev-vdW-DF2": 2.55, "RPBE": 1.37, "ωB97M-V": 3.13}, {"member": "2", "note": "[surface] + 2 HCl → [vacancy] + HfF₂Cl₂ + 2 HF. This slab ends otherwise than ZrF₄'s of the same face, with two terminal F on the site for one, so their difference isn't the element's.", "r²SCAN+rVV10": 3.33, "HSE06-D3(BJ)": 3.04, "rev-vdW-DF2": 2.77, "RPBE": 1.59, "ωB97M-V": 3.31}, {"member": "3", "note": "[surface] + 3 HCl → [vacancy] + HfFCl₃ + 3 HF. This slab ends otherwise than ZrF₄'s of the same face, with two terminal F on the site for one, so their difference isn't the element's.", "r²SCAN+rVV10": 3.52, "HSE06-D3(BJ)": 3.17, "rev-vdW-DF2": 2.98, "RPBE": 1.82, "ωB97M-V": 3.51}, {"member": "4", "note": "[surface] + 4 HCl → [vacancy] + HfCl₄ + 4 HF. This slab ends otherwise than ZrF₄'s of the same face, with two terminal F on the site for one, so their difference isn't the element's.", "r²SCAN+rVV10": 3.72, "HSE06-D3(BJ)": 3.29, "rev-vdW-DF2": 3.18, "RPBE": 2.06, "ωB97M-V": 3.7}], "agreement": {"margin": 0.03, "all methods but RPBE": {"on_each_member's_sign": {"agree": 4, "disagree": 0}, "on_each_pair's_order": {"agree": 6, "disagree": 0}}, "all methods": {"on_each_member's_sign": {"agree": 4, "disagree": 0}, "on_each_pair's_order": {"agree": 6, "disagree": 0}}, "HSE06-D3(BJ) against r²SCAN+rVV10": {"on_each_member's_sign": {"agree": 4, "disagree": 0}, "on_each_pair's_order": {"agree": 6, "disagree": 0}, "mean_difference": -0.323, "mean_absolute_difference_as_percent_of_the_mean_size": 9.4, "mean_absolute_difference_in_changes_between_members_as_percent_of_their_mean_size": 35.8}, "rev-vdW-DF2 against r²SCAN+rVV10": {"on_each_member's_sign": {"agree": 4, "disagree": 0}, "on_each_pair's_order": {"agree": 6, "disagree": 0}, "mean_difference": -0.558, "mean_absolute_difference_as_percent_of_the_mean_size": 16.3, "mean_absolute_difference_in_changes_between_members_as_percent_of_their_mean_size": 8.8}, "ωB97M-V against r²SCAN+rVV10": {"on_each_member's_sign": {"agree": 4, "disagree": 0}, "on_each_pair's_order": {"agree": 6, "disagree": 0}, "mean_difference": -0.015, "mean_absolute_difference_as_percent_of_the_mean_size": 0.4, "mean_absolute_difference_in_changes_between_members_as_percent_of_their_mean_size": 2.1}, "RPBE against r²SCAN+rVV10": {"on_each_member's_sign": {"agree": 4, "disagree": 0}, "on_each_pair's_order": {"agree": 6, "disagree": 0}, "mean_difference": -1.72, "mean_absolute_difference_as_percent_of_the_mean_size": 50.1, "mean_absolute_difference_in_changes_between_members_as_percent_of_their_mean_size": 19.2}}}, {"quantity": "the energy of the whole removal from the bulk crystal, in eV", "methods_and_checks": ["A model of a step in thermal atomic layer etching. Materials and reagents are varied systematically, so this pair needn't be a known or workable etch. Each value is the energy of its equation's right side less the left, so a large positive one is a very unfavourable step. What isn't in square brackets is a gas. Each gas is the one written molecule, though some would condense or form dimers, as those of Al and Ga do strongly. Plane-wave PAW DFT, with no zero-point terms. Learned potentials proposed the structures, r²SCAN+rVV10 converged them, and any other method is a single point on those. RPBE has no dispersion term, so can put a state that dispersion binds, as it does a large adsorbed molecule, far too high. This sort missed our check against the temperatures at which chlorosilanes and TiCl₄ begin to etch fluoride powders, which tests only an order. Over 17 cases, the energy of an atom's whole removal from one flat face in r²SCAN+rVV10 put 28 of 38 like pairs (74%) in the measured order, where the mark was 75% and chance gives 50%. Those cases rest on seven slabs, and no other ligand or sort of surface was tested. With two or more ligands on the atom, one search alone can miss a far lower form. "], "members": [{"member": "1", "note": "[Hf's share of the crystal] + HCl → HfF₃Cl + HF.", "r²SCAN+rVV10": 2.91, "HSE06-D3(BJ)": 2.5, "rev-vdW-DF2": 2.18, "RPBE": 0.69, "ωB97M-V": 2.95}, {"member": "2", "note": "[Hf's share of the crystal] + 2 HCl → HfF₂Cl₂ + 2 HF.", "r²SCAN+rVV10": 3.09, "HSE06-D3(BJ)": 2.63, "rev-vdW-DF2": 2.39, "RPBE": 0.91, "ωB97M-V": 3.14}, {"member": "3", "note": "[Hf's share of the crystal] + 3 HCl → HfFCl₃ + 3 HF.", "r²SCAN+rVV10": 3.29, "HSE06-D3(BJ)": 2.75, "rev-vdW-DF2": 2.61, "RPBE": 1.14, "ωB97M-V": 3.33}, {"member": "4", "note": "[Hf's share of the crystal] + 4 HCl → HfCl₄ + 4 HF.", "r²SCAN+rVV10": 3.49, "HSE06-D3(BJ)": 2.87, "rev-vdW-DF2": 2.81, "RPBE": 1.38, "ωB97M-V": 3.53}], "agreement": {"margin": 0.03, "all methods but RPBE": {"on_each_member's_sign": {"agree": 4, "disagree": 0}, "on_each_pair's_order": {"agree": 6, "disagree": 0}}, "all methods": {"on_each_member's_sign": {"agree": 4, "disagree": 0}, "on_each_pair's_order": {"agree": 6, "disagree": 0}}, "HSE06-D3(BJ) against r²SCAN+rVV10": {"on_each_member's_sign": {"agree": 4, "disagree": 0}, "on_each_pair's_order": {"agree": 6, "disagree": 0}, "mean_difference": -0.508, "mean_absolute_difference_as_percent_of_the_mean_size": 15.9, "mean_absolute_difference_in_changes_between_members_as_percent_of_their_mean_size": 36.6}, "rev-vdW-DF2 against r²SCAN+rVV10": {"on_each_member's_sign": {"agree": 4, "disagree": 0}, "on_each_pair's_order": {"agree": 6, "disagree": 0}, "mean_difference": -0.698, "mean_absolute_difference_as_percent_of_the_mean_size": 21.8, "mean_absolute_difference_in_changes_between_members_as_percent_of_their_mean_size": 8.8}, "ωB97M-V against r²SCAN+rVV10": {"on_each_member's_sign": {"agree": 4, "disagree": 0}, "on_each_pair's_order": {"agree": 6, "disagree": 0}, "mean_difference": 0.0425, "mean_absolute_difference_as_percent_of_the_mean_size": 1.3, "mean_absolute_difference_in_changes_between_members_as_percent_of_their_mean_size": 1.5}, "RPBE against r²SCAN+rVV10": {"on_each_member's_sign": {"agree": 4, "disagree": 0}, "on_each_pair's_order": {"agree": 6, "disagree": 0}, "mean_difference": -2.17, "mean_absolute_difference_as_percent_of_the_mean_size": 67.8, "mean_absolute_difference_in_changes_between_members_as_percent_of_their_mean_size": 18.6}}}, {"quantity": "the energy to take up the last ligand from another reagent, in eV", "methods_and_checks": ["A model of a step in thermal atomic layer etching. Materials and reagents are varied systematically, so this pair needn't be a known or workable etch. Each value is the energy of its equation's right side less the left, so a large positive one is a very unfavourable step. What isn't in square brackets is a gas. Each gas is the one written molecule, though some would condense or form dimers, as those of Al and Ga do strongly. Plane-wave PAW DFT, with no zero-point terms. Learned potentials proposed the structures, r²SCAN+rVV10 converged them, and any other method is a single point on those. RPBE has no dispersion term, so can put a state that dispersion binds, as it does a large adsorbed molecule, far too high. This sort missed our check against the temperatures at which chlorosilanes and TiCl₄ begin to etch fluoride powders, which tests only an order. Over 17 cases, the energy of an atom's whole removal from one flat face in r²SCAN+rVV10 put 28 of 38 like pairs (74%) in the measured order, where the mark was 75% and chance gives 50%. Those cases rest on seven slabs, and no other ligand or sort of surface was tested. With two or more ligands on the atom, one search alone can miss a far lower form. "], "members": [{"member": "1", "note": "[surface] + SiCl₄ → [Hf with 1 Cl] + SiFCl₃. This slab ends otherwise than ZrF₄'s of the same face, with two terminal F on the site for one, so their difference isn't the element's.", "r²SCAN+rVV10": -0.32, "HSE06-D3(BJ)": -0.3, "rev-vdW-DF2": -0.24, "RPBE": -0.16, "ωB97M-V": -0.31}, {"member": "2", "note": "[Hf with 1 Cl] + SiCl₄ → [Hf with 2 Cl] + SiFCl₃. This slab ends otherwise than ZrF₄'s of the same face, with two terminal F on the site for one, so their difference isn't the element's.", "r²SCAN+rVV10": -0.32, "HSE06-D3(BJ)": -0.32, "rev-vdW-DF2": -0.25, "RPBE": -0.13, "ωB97M-V": -0.32}, {"member": "3", "note": "[Hf with 2 Cl] + SiCl₄ → [Hf with 3 Cl] + SiFCl₃. By a learned potential, the surface with 3 Cl on its Hf atom and 3 F fewer is metastable by about 0.3 eV. This slab ends otherwise than ZrF₄'s of the same face, with two terminal F on the site for one, so their difference isn't the element's.", "r²SCAN+rVV10": -0.01, "HSE06-D3(BJ)": -0.03, "rev-vdW-DF2": 0.03, "RPBE": 0.19, "ωB97M-V": 0.03}, {"member": "4", "note": "[Hf with 3 Cl] + SiCl₄ → [Hf with 4 Cl] + SiFCl₃. With 4 Cl, 1 of the surface's own F has gone to a new site, and that state's energy includes this, on which the methods can differ much. By a learned potential, the surface with 4 Cl on its Hf atom and 4 F fewer is metastable by about 0.7 eV. This slab ends otherwise than ZrF₄'s of the same face, with two terminal F on the site for one, so their difference isn't the element's.", "r²SCAN+rVV10": 0.32, "HSE06-D3(BJ)": 0.31, "rev-vdW-DF2": 0.29, "RPBE": 0.48, "ωB97M-V": 0.24}], "agreement": {"margin": 0.03, "all methods but RPBE": {"on_each_member's_sign": {"agree": 3, "disagree": 0, "too_close_to_tell": 1}, "on_each_pair's_order": {"agree": 5, "disagree": 0, "too_close_to_tell": 1}}, "all methods": {"on_each_member's_sign": {"agree": 3, "disagree": 0, "too_close_to_tell": 1}, "on_each_pair's_order": {"agree": 5, "disagree": 0, "too_close_to_tell": 1}}, "HSE06-D3(BJ) against r²SCAN+rVV10": {"on_each_member's_sign": {"agree": 3, "disagree": 0, "too_close_to_tell": 1}, "on_each_pair's_order": {"agree": 5, "disagree": 0, "too_close_to_tell": 1}, "mean_difference": -0.0025, "mean_absolute_difference_as_percent_of_the_mean_size": 5.2, "mean_absolute_difference_in_changes_between_members_as_percent_of_their_mean_size": 5.8}, "rev-vdW-DF2 against r²SCAN+rVV10": {"on_each_member's_sign": {"agree": 3, "disagree": 0, "too_close_to_tell": 1}, "on_each_pair's_order": {"agree": 5, "disagree": 0, "too_close_to_tell": 1}, "mean_difference": 0.04, "mean_absolute_difference_as_percent_of_the_mean_size": 22.7, "mean_absolute_difference_in_changes_between_members_as_percent_of_their_mean_size": 16.1}, "ωB97M-V against r²SCAN+rVV10": {"on_each_member's_sign": {"agree": 3, "disagree": 0, "too_close_to_tell": 1}, "on_each_pair's_order": {"agree": 5, "disagree": 0, "too_close_to_tell": 1}, "mean_difference": -0.0075, "mean_absolute_difference_as_percent_of_the_mean_size": 13.4, "mean_absolute_difference_in_changes_between_members_as_percent_of_their_mean_size": 16.6}, "RPBE against r²SCAN+rVV10": {"on_each_member's_sign": {"agree": 3, "disagree": 0, "too_close_to_tell": 1}, "on_each_pair's_order": {"agree": 5, "disagree": 0, "too_close_to_tell": 1}, "mean_difference": 0.177, "mean_absolute_difference_as_percent_of_the_mean_size": 73.2, "mean_absolute_difference_in_changes_between_members_as_percent_of_their_mean_size": 6.7}}}, {"quantity": "the energy of the whole removal from this site by that reagent, in eV", "methods_and_checks": ["A model of a step in thermal atomic layer etching. Materials and reagents are varied systematically, so this pair needn't be a known or workable etch. Each value is the energy of its equation's right side less the left, so a large positive one is a very unfavourable step. What isn't in square brackets is a gas. Each gas is the one written molecule, though some would condense or form dimers, as those of Al and Ga do strongly. Plane-wave PAW DFT, with no zero-point terms. Learned potentials proposed the structures, r²SCAN+rVV10 converged them, and any other method is a single point on those. RPBE has no dispersion term, so can put a state that dispersion binds, as it does a large adsorbed molecule, far too high. This sort missed our check against the temperatures at which chlorosilanes and TiCl₄ begin to etch fluoride powders, which tests only an order. Over 17 cases, the energy of an atom's whole removal from one flat face in r²SCAN+rVV10 put 28 of 38 like pairs (74%) in the measured order, where the mark was 75% and chance gives 50%. Those cases rest on seven slabs, and no other ligand or sort of surface was tested. With two or more ligands on the atom, one search alone can miss a far lower form. "], "members": [{"member": "1", "note": "[surface] + SiCl₄ → [vacancy] + HfF₃Cl + SiFCl₃. This slab ends otherwise than ZrF₄'s of the same face, with two terminal F on the site for one, so their difference isn't the element's.", "r²SCAN+rVV10": 2.6, "HSE06-D3(BJ)": 2.48, "rev-vdW-DF2": 2.08, "RPBE": 0.91, "ωB97M-V": 2.61}, {"member": "2", "note": "[surface] + 2 SiCl₄ → [vacancy] + HfF₂Cl₂ + 2 SiFCl₃. This slab ends otherwise than ZrF₄'s of the same face, with two terminal F on the site for one, so their difference isn't the element's.", "r²SCAN+rVV10": 2.24, "HSE06-D3(BJ)": 2.17, "rev-vdW-DF2": 1.81, "RPBE": 0.67, "ωB97M-V": 2.27}, {"member": "3", "note": "[surface] + 3 SiCl₄ → [vacancy] + HfFCl₃ + 3 SiFCl₃. This slab ends otherwise than ZrF₄'s of the same face, with two terminal F on the site for one, so their difference isn't the element's.", "r²SCAN+rVV10": 1.89, "HSE06-D3(BJ)": 1.86, "rev-vdW-DF2": 1.54, "RPBE": 0.44, "ωB97M-V": 1.94}, {"member": "4", "note": "[surface] + 4 SiCl₄ → [vacancy] + HfCl₄ + 4 SiFCl₃. This slab ends otherwise than ZrF₄'s of the same face, with two terminal F on the site for one, so their difference isn't the element's.", "r²SCAN+rVV10": 1.55, "HSE06-D3(BJ)": 1.55, "rev-vdW-DF2": 1.27, "RPBE": 0.21, "ωB97M-V": 1.62}], "agreement": {"margin": 0.03, "all methods but RPBE": {"on_each_member's_sign": {"agree": 4, "disagree": 0}, "on_each_pair's_order": {"agree": 6, "disagree": 0}}, "all methods": {"on_each_member's_sign": {"agree": 4, "disagree": 0}, "on_each_pair's_order": {"agree": 6, "disagree": 0}}, "HSE06-D3(BJ) against r²SCAN+rVV10": {"on_each_member's_sign": {"agree": 4, "disagree": 0}, "on_each_pair's_order": {"agree": 6, "disagree": 0}, "mean_difference": -0.055, "mean_absolute_difference_as_percent_of_the_mean_size": 2.7, "mean_absolute_difference_in_changes_between_members_as_percent_of_their_mean_size": 11.4}, "rev-vdW-DF2 against r²SCAN+rVV10": {"on_each_member's_sign": {"agree": 4, "disagree": 0}, "on_each_pair's_order": {"agree": 6, "disagree": 0}, "mean_difference": -0.395, "mean_absolute_difference_as_percent_of_the_mean_size": 19.1, "mean_absolute_difference_in_changes_between_members_as_percent_of_their_mean_size": 22.9}, "ωB97M-V against r²SCAN+rVV10": {"on_each_member's_sign": {"agree": 4, "disagree": 0}, "on_each_pair's_order": {"agree": 6, "disagree": 0}, "mean_difference": 0.04, "mean_absolute_difference_as_percent_of_the_mean_size": 1.9, "mean_absolute_difference_in_changes_between_members_as_percent_of_their_mean_size": 5.7}, "RPBE against r²SCAN+rVV10": {"on_each_member's_sign": {"agree": 4, "disagree": 0}, "on_each_pair's_order": {"agree": 6, "disagree": 0}, "mean_difference": -1.51, "mean_absolute_difference_as_percent_of_the_mean_size": 73.1, "mean_absolute_difference_in_changes_between_members_as_percent_of_their_mean_size": 33.4}}}]}